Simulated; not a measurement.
{"formula": "MgZrCdTl", "space_group": "Pmmm", "property": "electric field gradients and quadrupole couplings", "method": {"name": "r²SCAN", "program": "dft", "known_error": "In our tests on 74 crystals, 83 quadrupole couplings of various elements lay typically 10% from the measured ones, and within 25% four times in five, though small ones can be far off."}, "notes": ["The gradients are for atoms at rest. Vzz is the tensor's principal value of largest size. A coupling is the size of eQVzz/h, for the isotope's tabulated quadrupole moment Q (Stone, IAEA, INDC(NDS)-0833, 2021).", "Spin–orbit coupling is left out, which can move the gradients at and beside Tl. In our tests it moved some heavy elements' by next to nothing, and Bi's in Bi₂Se₃ by over half.", "We haven't compared a gradient at Tl with measurement, so the known error doesn't cover it."], "caution": "Some of these results are doubtful; see the notes after them.", "values": {"sites": {"Mg": {"Vzz_1e21_V_per_m2": 1.52, "asymmetry": 0.45, "Vzz_axis": "along a", "isotope": "25Mg", "quadrupole_coupling_size_MHz": 7.33, "highest_NQR_line_MHz": 2.12}, "Zr": {"Vzz_1e21_V_per_m2": -1.24, "asymmetry": 0.65, "isotope": "91Zr", "quadrupole_coupling_size_MHz": 5.28, "highest_NQR_line_MHz": 1.48}, "Cd": {"Vzz_1e21_V_per_m2": 10.7, "asymmetry": 0.83}, "Tl": {"Vzz_1e21_V_per_m2": 36.1, "asymmetry": 0.37}}}, "structure": {"cell": {"a": 4.292, "b": 4.424, "c": 4.535}, "sites": [["Mg", "1a", 0, 0, 0], ["Zr", "1g", 0, 0.5, 0.5], ["Cd", "1f", 0.5, 0.5, 0], ["Tl", "1d", 0.5, 0, 0.5]], "relaxed_in": "r²SCAN", "starting_structure": "a calculated one from the Alexandria database"}, "ground_state": {"method": "r²SCAN", "program": "dft", "energy_above_hull_meV_per_atom": 0, "magnetic_order": "none"}, "notes_on_the_results": {"notes": ["At Zr, Cd and Tl, a coarser mesh of k-points may change the gradient by up to a quarter, or by 0.04 × 10²¹ V/m² where it is small.", "Where the asymmetry is near 1, Vzz's sign and axis say little."]}, "run_times": {"this_property": ["r²SCAN single point with electric field gradients, 2 runs (4 atoms): 12 s (4,394 k-points) and 40 s (11,628 k-points) on 16 vCPUs (Intel Xeon)."]}}